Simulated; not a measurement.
{"property": "adsorption energy", "adsorbate": "Hf(OiPr)4", "adsorbate_name": "tetraisopropoxohafnium", "adsorbate_formula": "C12H28HfO4", "surface": "bare β-Mo₂N(001)", "series": ["Adsorption of compounds of Hf on bare β-Mo₂N(001), changing the ligands"], "definition": "The energy of the slab with one adsorbate, less those of the relaxed clean slab and the free adsorbate, so that a negative one means binding. It has no zero-point, thermal or spin–orbit term.", "method": "Plane-wave PAW DFT, with a dipole correction and Gaussian smearing of 0.2 eV, extrapolated to none. r²SCAN+rVV10 relaxed the slabs at a cutoff of 570 eV with a shifted 2×2 mesh, and their energies are single points with a Γ-centred 3×3 mesh. rev-vdW-DF2 and vdW-DF2 each relaxed the lowest structure and its references again, with no search of its own (so a looser form may be lower in it) and with the slab scaled to its own lattice, at 510 eV (570 for vdW-DF2). The free adsorbate is in a box, at Γ with 0.01 eV of smearing, relaxed from a conformer that the learned potential OrbMol chose. The DFT code's cutoffs are the middle of a smooth edge, and its single points have its search for lower electronic states. The slab's runs have no spin, though r²SCAN+rVV10 would lower the clean one's free energy at this smearing by 0.04 eV by making it magnetic, which is probably an artefact.", "slab": "The slab was cut from the bulk crystal, with 4 atomic layers. The lowest 2 are held at the bulk's places. The best arrangements from annealing with the learned potential PET-MAD-S were at most 0.01 eV lower in DFT. Its cell has 64 Mo and 32 N, and one adsorbate on one side, which is 0.69 per nm².", "search": "The learned potential PET-MAD with D3 and another learned potential proposed poses from 240 starts and 48 further moves. DFT took a few steps in 10 trials, and went on to relax 3. The search was for the whole molecule, and didn't look for its reactions, whose products may lie much lower. Starts were put in contact, so a barrier may lie between the gas and a structure here.", "known_errors": "Against 5 measured energies of small molecules on RuO₂, IrO₂ and TiN, r²SCAN+rVV10 failed our check. It missed them by 0.47 eV on average (41% of their mean), mostly binding too strongly. The other methods' errors in the energies were 31% in rev-vdW-DF2, 17% in vdW-DF2 and 36% in RPBE. None of those adsorbates had Hf. Against the RPA on its own structures, on Cu, Ru, Mo and TiN, r²SCAN+rVV10 bound molecules more strongly by 0.42 eV on average (44%, in 38 cases), and atoms and radicals by 0.45 eV (12%, in 17). rev-vdW-DF2 did so by 21% and 13%. In 70 random cases, two searches that were at least as thorough as this one differed by over 0.05 eV in five (by up to 1.2 eV, or about 50%), and in a sixth only one of them found a minimum with the molecule whole. So a lower structure is missed in a few per cent or more. In 25 cases, 1.3 to 2 times the area moved the energy by 0.02 eV on average (1%), and 0.19 at most. On ten metallic faces two more held layers moved CO's and O's energies by 0.06 eV on average (2%), and by 0.13 at most.", "notes": ["The energies count from a single molecule, but its vapour can be largely dimers or larger clusters, from which it would bind less strongly.", "The energies here count from a higher, metastable form."], "adsorption_energy_eV": {"r²SCAN+rVV10": -4.82, "rev-vdW-DF2": -4.09, "vdW-DF2": -2.92}, "agreement": "The 3 functionals agree on the sign. They span 1.90 eV, or 39% of r²SCAN+rVV10's value.", "log10_of_the_desorption_rate_per_s": {"about": "Only an estimate, which takes the binding energy for the barrier. Its prefactor of 1e16 per second is assumed, and could be off by two or three powers of ten. Each 0.1 eV of error in the energy is about another, and r²SCAN+rVV10 mostly binds too strongly, so the true rate is probably higher, and may lie outside the range. A reaction may come first.", "150 °C": {"r²SCAN+rVV10": -41, "range_over_the_functionals": [-41, -19]}, "300 °C": {"r²SCAN+rVV10": -26, "range_over_the_functionals": [-26, -10]}}, "in_r²SCAN+rVV10": {"geometry": {"about": "A bond here is a distance within 0.4 Å of the sum of two covalent radii, or 0.3 Å with H.", "binding": "4 of its O are each bonded to 1 Mo of the surface.", "bonds_to_the_surface": {"adsorbate O (which had bonds to 1 C and 1 Hf) to surface Mo (which had 3 N among its neighbours)": {"ang": [2.15, 2.16], "bond_index_ICOBI": [0.36, 0.36]}, "adsorbate O (which had bonds to 1 C and 1 Hf) to surface Mo (which had 2 N among its neighbours)": {"ang": [2.17, 2.19], "bond_index_ICOBI": [0.34, 0.33]}}, "height_of_its_lowest_Hf_over_the_outermost_Mo_and_N_ang": 1.86, "its_most_changed_bonds_free_and_adsorbed_ang": {"Hf–O": [[1.919, 2.076], [1.92, 2.077], [1.92, 2.071], [1.922, 2.073]], "C–H": [[1.093, 1.109], [1.092, 1.106], [1.091, 1.1], [1.093, 1.102]], "C–O": [[1.405, 1.419], [1.404, 1.418], [1.404, 1.418], [1.404, 1.415]]}, "largest_move_in_the_slab_but_for_H_ang": {"N": 0.19}, "shortest_distance_to_its_periodic_images_ang": 3.87}, "parts_of_the_energy_eV": {"straining_the_slab": 0.56, "straining_the_adsorbate": 3.36, "between_its_periodic_images_without_the_slab": -0.04, "joining_the_two_in_those_shapes": -8.7}, "rVV10's_term_within_the_whole_eV": -1.73, "bader_charges_e": {"net_on_the_adsorbate's_atoms": -0.81, "at_its_closest_bonds_before_and_after": {"surface Mo (which had 3 N among its neighbours)": [0.94, 0.98], "adsorbate O (which had bonds to 1 C and 1 Hf)": [-1.27, -1.25], "surface Mo (which had 2 N among its neighbours)": [0.62, 0.78]}}, "dipole_of_the_free_adsorbate_debye": 0.11, "work_function_clean_and_covered_eV": [3.79, 2.42], "d_band_centre_of_the_clean_site_from_the_fermi_level_eV": {"Mo": -0.35}, "other_relaxed_structures": [{"binding": "Its Hf is bonded to 1 Mo of the surface; 3 of its O are each bonded to 1 Mo of the surface.", "closest_bonds": ["adsorbate Hf (which had bonds to 4 O) to surface Mo (which had 2 N among its neighbours), 3.07 Å", "adsorbate O (which had bonds to 1 C and 1 Hf) to surface Mo (which had 3 N among its neighbours), 2.12 Å"], "energy_from_the_same_zero_eV": -4.36}], "structure": {"about": "In Å, from the slab's nearest atom, with z along the outward normal.", "cell_ang": [[12.014, 0.0, 0.0], [0.0, 12.014, 0.0], [0.0, 0.0, 30.0]], "adsorbate": ["Hf 1.47 -1.51 1.94", "C 5.29 0.08 2.81", "C 3.84 0.40 3.11", "C 3.63 1.89 3.31", "O 2.96 -0.08 2.10", "H 5.93 0.24 3.68", "H 5.67 0.78 2.04", "H 5.41 -0.96 2.48", "H 3.57 -0.12 4.04", "H 3.93 2.43 2.40", "H 4.25 2.27 4.13", "H 2.58 2.12 3.52", "C -0.52 -0.02 4.47", "C -0.81 0.58 3.10", "C -0.62 2.08 3.10", "O 0.03 -0.04 2.15", "H -0.68 -1.10 4.46", "H -1.16 0.41 5.24", "H 0.52 0.19 4.75", "H -1.86 0.36 2.82", "H -0.91 2.49 2.12", "H 0.43 2.34 3.28", "H -1.25 2.56 3.85", "C -2.27 -3.22 2.95", "C -0.81 -3.60 3.11", "C -0.61 -5.11 3.09", "O 0.00 -2.97 2.14", "H -2.71 -3.78 2.11", "H -2.39 -2.14 2.79", "H -2.85 -3.51 3.83", "H -0.48 -3.23 4.09", "H -1.05 -5.52 2.17", "H 0.45 -5.36 3.11", "H -1.11 -5.58 3.93", "C 2.69 -3.69 4.42", "C 3.37 -3.94 3.09", "C 4.88 -3.91 3.24", "O 2.95 -2.95 2.16", "H 1.60 -3.73 4.31", "H 2.97 -2.71 4.81", "H 2.97 -4.44 5.16", "H 3.07 -4.93 2.69", "H 5.36 -4.05 2.26", "H 5.23 -4.73 3.88", "H 5.21 -2.96 3.66"], "nearest_atoms_of_the_slab": ["Mo 0.00 0.00 0.00", "Mo 2.93 -3.05 0.00", "Mo 3.00 -0.02 -0.07", "Mo -0.06 -3.02 -0.06", "Mo 6.05 0.04 -0.06", "Mo -3.11 -3.05 -0.06", "Mo -0.02 3.01 -0.16", "Mo -0.06 -6.08 -0.06", "N 4.54 -1.53 0.07", "N 7.51 1.53 0.26", "Mo 3.00 3.05 -0.07", "Mo 5.98 -3.01 -0.18", "N -4.56 -4.56 0.26", "N -1.56 4.49 0.26", "N -1.61 -1.51 0.12", "N 1.47 -4.62 0.18", "N 1.48 1.57 0.15", "N 4.50 4.50 0.27", "Mo -3.01 2.98 -0.07", "Mo 2.96 -6.05 -0.17", "Mo 5.95 -6.01 -0.07", "Mo -3.05 -6.03 -0.17", "Mo 5.98 3.00 -0.17", "Mo -3.04 -0.02 -0.17", "Mo 1.47 -1.52 -1.79"]}}, "as_the_other_functionals_relaxed_it": {"rev-vdW-DF2": {"lattice_longer_by_percent": 0.3, "bond_from_its_O_to_Mo_ang": 2.16}, "vdW-DF2": {"lattice_longer_by_percent": 2.9, "bond_from_its_O_to_Mo_ang": 2.23}}, "orbital_levels_from_the_vacuum_eV": {"about": "An empty level within 1.2 eV of the vacuum is left out.", "r²SCAN+rVV10": {"free_adsorbate": {"highest_filled": -6.18}}}, "runs_below": "They are those on the slab with its adsorbate, and any that ran out of memory. The references' had like inputs, and are left out with their warnings. The first steps were stopped after six on purpose, which the DFT code can call a failure.", "run_times": ["relaxations with a learned potential, and not DFT (141 atoms): 73 s on one shared H100.", "search for poses with the learned potential PET-MAD-S 1.6.0 and D3 (141 atoms): 2,660 s on 16 vCPUs (AMD EPYC).", "r²SCAN+rVV10 first steps from several poses in the DFT code, 3 runs (141 atoms): 1,149 to 3,325 s each on 8 vCPUs (Intel Xeon).", "r²SCAN+rVV10 relaxation, 3 runs (141 atoms): 769 to 3,224 s each on 8 vCPUs (AMD EPYC, Intel Xeon).", "r²SCAN+rVV10 single point, 3 runs (141 atoms): 364 to 711 s each on 16 vCPUs (AMD EPYC).", "rev-vdW-DF2 relaxation (141 atoms): 951 s on 8 vCPUs (AMD EPYC).", "rev-vdW-DF2 single point (141 atoms): 98 s on 16 vCPUs (AMD EPYC).", "run in the DFT code that needed more memory: 114 s on 8 vCPUs (AMD EPYC).", "vdW-DF2 relaxation (141 atoms): 703 s on 16 vCPUs (Intel Xeon).", "vdW-DF2 single point (141 atoms): 392 s on 16 vCPUs (Intel Xeon)."]}